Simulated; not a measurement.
{"formula": "NaAlF4", "space_group": "Cmcm", "property": "Seebeck coefficient against doping and temperature", "of": {"carriers": "electrons"}, "method": {"name": "Boltzmann equation at a constant relaxation time, on HSE06's bands with spin–orbit coupling, as our own script fitted them to its levels and r²SCAN's", "program": "The DFT code and BoltzTraP2 26.3.1", "known_error": "In our only tests with gaps over 1 eV in r²SCAN, on three oxides and TiCoSb, whose gaps reach 2.2 eV, it fell short of all 14 measured coefficients, typically by a third."}, "notes": ["BoltzTraP2 interpolated the bands from 194 k-points that symmetry leaves distinct, and misses further points near the edges by about 1 meV.", "Each mass is that of one parabolic band with as many electrons and the same conductivity or Seebeck coefficient.", "The values without an axis are for grains of all orientations side by side.", "While one sign of carrier conducts, the coefficient depends on how the relaxation time changes with energy, and not on its length. The second set of values has scattering in proportion to the density of states, which in doped crystals missed measurements by more, nearly always falling short, and sometimes had the wrong sign.", "The highest power factor is sought among the dopings of 10¹⁷ to 10²¹ per cm³ that give the coefficient the carriers' own sign, and leave the Fermi level within 0.5 eV of the gap.", "Doping only moves the Fermi level in the static crystal's bands, which is crude at 10²¹ per cm³. Phonon drag and polarons are left out, and whether the crystal can be so doped or so heated isn't calculated.", "The remaining notes are on the crystal's structure and ground state.", "The gap of a halide in r²SCAN is typically 25 to 35% too narrow, by our tests."], "caution": "Some of these results are doubtful; see the notes after them.", "structure": {"cell": {"a": 3.622, "b": 14.913, "c": 5.251}, "sites": [["Na", "4c", 0, 0.3046, 0.25], ["Al", "4c", 0, 0.0852, 0.25], ["F", "4a", 0, 0, 0], ["F", "4c", 0, 0.581, 0.25], ["F", "8f", 0, 0.1701, 0.487]], "relaxed_in": "r²SCAN", "starting_structure": "a measured one from the Crystallography Open Database"}, "values": {"net_doping_per_cm3": [1e+18, 1e+19, 1e+20, 1e+21], "seebeck_coefficient_microvolt_per_K": {"300 K": [-422, -230, -78, null], "600 K": [-512, -316, -137, null], "900 K": [-565, -368, -181, null]}, "seebeck_coefficient_with_scattering_by_density_of_states_microvolt_per_K": {"300 K": [-374, -187, -54, null], "600 K": [-466, -271, -102, null], "900 K": [-518, -322, -141, null]}, "seebeck_coefficient_by_axis_microvolt_per_K": {"a": {"300 K": [-422, -230, -78, null], "600 K": [-512, -316, -138, null], "900 K": [-565, -368, -181, null]}, "b": {"300 K": [-422, -230, -78, null], "600 K": [-512, -316, -137, null], "900 K": [-565, -368, -180, null]}, "c": {"300 K": [-422, -230, -78, null], "600 K": [-512, -316, -137, null], "900 K": [-565, -368, -181, null]}}, "conductivity_over_relaxation_time_1e18_per_ohm_m_s": {"300 K": [0.049, 0.48, 4.8, null], "600 K": [0.048, 0.48, 4.7, null], "900 K": [0.047, 0.47, 4.7, null]}, "conductivity_over_relaxation_time_by_axis_1e18_per_ohm_m_s": {"a": {"300 K": [0.049, 0.49, 4.8, null], "600 K": [0.049, 0.48, 4.8, null], "900 K": [0.048, 0.48, 4.7, null]}, "b": {"300 K": [0.048, 0.48, 4.8, null], "600 K": [0.048, 0.48, 4.7, null], "900 K": [0.047, 0.47, 4.7, null]}, "c": {"300 K": [0.048, 0.48, 4.7, null], "600 K": [0.047, 0.47, 4.7, null], "900 K": [0.047, 0.47, 4.6, null]}}, "fermi_level_above_the_conduction_band_bottom_eV": {"300 K": [-0.06, 0.01, 0.13, null], "600 K": [-0.18, -0.05, 0.12, null], "900 K": [-0.31, -0.13, 0.09, null]}, "conductivity_mass_in_electron_masses": {"300 K": [0.58, 0.58, 0.59, null], "600 K": [0.59, 0.59, 0.6, null], "900 K": [0.6, 0.6, 0.6, null]}, "seebeck_mass_in_electron_masses": {"300 K": [0.58, 0.58, 0.58, null], "600 K": [0.58, 0.58, 0.58, null], "900 K": [0.58, 0.58, 0.58, null]}, "highest_power_factor_over_relaxation_time_1e10_W_per_m_K2_s": {"300 K": 3.2, "600 K": 8.9, "900 K": 16}, "doping_at_that_power_factor_per_cm3": {"300 K": 4e+19, "600 K": 1e+20, "900 K": 2e+20}, "seebeck_coefficient_at_that_power_factor_microvolt_per_K": {"300 K": -129, "600 K": -132, "900 K": -132}, "gap_of_these_bands_eV": 9.19}, "ground_state": {"method": "r²SCAN", "program": "dft", "energy_above_hull_meV_per_atom": 2, "magnetic_order": "none"}, "notes_on_the_results": {"notes": ["The bands are r²SCAN's, corrected by a fit to HSE06's own levels at 52 k-points. Near the edges the fit misses a point that is left out of it by about 1 meV, on average.", "The bands have a gap of 9.19 eV, against a gap of 7.74 eV in r²SCAN with spin–orbit coupling.", "Within 0.3 eV of their bottom, the conduction bands have minima at Γ (one valley).", "A null Seebeck coefficient at one doping is where the Fermi level would lie over 0.5 eV beyond the gap, which wasn't calculated."]}, "run_times": {"this_property": ["r²SCAN+SOC single point with band energies, 4 runs (12 atoms, 80 k-points): from 7 s (bands at 25 k-points) to 19 s (bands at 143 k-points) on 16 vCPUs (AMD EPYC), summing to 43 s.", "Gaussian-process model of a hybrid's correction to the bands, 3 runs: 2 to 3 s each on 4 vCPUs (Intel Xeon), summing to 7 s.", "HSE06+SOC single point with band energies, 2 runs (12 atoms, 36 k-points, light settings): 48 s (bands at 18 k-points) and 49 s (bands at 22 k-points) on 16 vCPUs (AMD EPYC).", "BoltzTraP2, band interpolation and Boltzmann transport (12 atoms, 11 bands, 194 irreducible k-points): 10 s on 4 vCPUs (Intel Xeon).", "BoltzTraP2, band interpolation and search for valleys (12 atoms, 11 bands, 194 irreducible k-points): 4 s on 4 vCPUs (Intel Xeon).", "Together these used 39 vCPU-minutes."]}}